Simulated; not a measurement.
{"formula": "Ca3Pd4In2", "space_group": "C2/m", "property": "electric field gradients and quadrupole couplings", "method": {"name": "r²SCAN", "program": "our DFT code", "known_error": "In our tests on 74 crystals, 83 quadrupole couplings of various elements lay typically 10% from the measured ones, and within 25% four times in five, though small ones can be far off."}, "notes": ["The gradients are for atoms at rest. Vzz is the tensor's principal value of largest size. A coupling is the size of eQVzz/h, for the isotope's tabulated quadrupole moment Q (Stone, IAEA, INDC(NDS)-0833, 2021). A site's number counts its element's sites in the structure's order.", "Spin–orbit coupling is left out, which can move the gradients at and beside In. In our tests it moved some heavy elements' by next to nothing, and Bi's in Bi₂Se₃ by over half."], "caution": "Some of these results are doubtful; see the notes after them.", "values": {"sites": {"Ca1": {"Vzz_1e21_V_per_m2": -3.21, "asymmetry": 0.35, "isotope": "43Ca", "quadrupole_coupling_size_MHz": 3.16, "highest_NQR_line_MHz": 0.67}, "Ca2": {"Vzz_1e21_V_per_m2": -1.98, "asymmetry": 0.4, "isotope": "43Ca", "quadrupole_coupling_size_MHz": 1.95, "highest_NQR_line_MHz": 0.411}, "Pd1": {"Vzz_1e21_V_per_m2": 10.1, "asymmetry": 0.82, "isotope": "105Pd", "quadrupole_coupling_size_MHz": 162, "highest_NQR_line_MHz": 44.1}, "Pd2": {"Vzz_1e21_V_per_m2": 8.49, "asymmetry": 0.0, "isotope": "105Pd", "quadrupole_coupling_size_MHz": 136, "highest_NQR_line_MHz": 40.7}, "In": {"Vzz_1e21_V_per_m2": 19.0, "asymmetry": 0.11, "Vzz_axis": "at 83° to its shortest bond (to Pd)", "isotope": "115In", "quadrupole_coupling_size_MHz": 354, "highest_NQR_line_MHz": 59.0}}}, "structure": {"cell": {"a": 10.257, "b": 4.514, "c": 8.856, "beta": 96.44}, "sites": [["Ca", "2a", 0, 0, 0], ["Ca", "4i", 0.3734, 0, 0.6113], ["Pd", "4i", 0.0847, 0, 0.6326], ["Pd", "4i", 0.2742, 0, 0.9123], ["In", "4i", 0.3201, 0, 0.2227]], "relaxed_in": "r²SCAN", "starting_structure": "a calculated one from the Alexandria database"}, "ground_state": {"method": "r²SCAN", "program": "our DFT code", "energy_above_hull_meV_per_atom": 38, "magnetic_order": "none"}, "notes_on_the_results": {"notes": ["By Löwdin's projections, In's p orbital along the axis of Vzz holds 0.74 electrons, and the two across it 0.84 each on average. These counts move charge from anions to cations, so they compare only between sites with like neighbours, and to about 0.03 electron. In our tests an imbalance of under 0.2 electron followed the gradient poorly.", "The gradient at Pd1 and Pd2 is what is left of large parts that cancel. In our repeats of gradients over 0.3 × 10²¹ V/m² that passed our other checks, our DFT code's and VASP's sizes differed by over a quarter at 3 of 36 sites of Pd and 12 of 55 of Pt.", "At Ca1, Ca2, Pd1 and Pd2, a coarser mesh of k-points may change the gradient by up to a quarter, or by 0.04 × 10²¹ V/m² where it is small.", "Where the asymmetry is near 1, Vzz's sign and axis say little."]}, "run_times": {"this_property": ["Our DFT code, r²SCAN single point with electric field gradients, 2 runs (9 atoms): 27 s (980 k-points) and 39 s (2,160 k-points) on 16 vCPUs (AMD EPYC).", "Our DFT code, r²SCAN single point (9 atoms, 450 k-points): 24 s on 16 vCPUs (AMD EPYC).", "Together these used 24 vCPU-minutes."]}}